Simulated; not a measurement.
{"material": "amorphous Al₀.₈Ga₀.₂O₁.₅ on GaN", "family": "amorphous insulators on GaN and silicon carbide", "design": {"channel": "GaN", "host": "Al", "guest": "Ga", "share": 0.2, "nitrogen": 0}, "what": "one periodic stack of amorphous Al₀.₈Ga₀.₂O₁.₅ and GaN(0001), with two interfaces", "formula": "Al40Ga130H18N120O84", "method": "Quenched from the melt with the learned potential PET-MAD, and partly relaxed in r²SCAN with the channel's inner planes held. The barriers use this stack's line-up, HSE06 edges for the channel, and dielectric-dependent PBE0 edges for the vibrating glass. The channel is two mirrored halves, whose backs are capped with hydrogen and face each other across a gap.", "check_against_measurements": {"summary": "Barriers for holes were compared with 18 photoemission values from three groups, mostly of simple oxides on GaN. A change of insulator within one group's values was 0.63 eV off, against 1.03 eV for predicting no change, but among the metal oxides alone it was hardly better than predicting no change. Barriers for electrons failed the same check (1.6 eV off, no better than no change), and oxynitrides, the interface's own dipole and the other properties are unchecked.", "properties": {"barrier for holes": {"bar": "missed, with an error in a change of 0.63 eV, where 0.5 was allowed and predicting no change gives 1.03", "least_change_taken_as_resolved": "0.65 eV"}}, "failed": {"barrier for electrons": "an error in a change of 1.63 eV, against a bar of 0.50 and 1.60 for predicting no change"}}, "known_limit": "Against 12 measured cases on GaN and SiC, ten of this method's conduction edges were within about 0.8 eV, as often high as low. MgO's was about 3 eV too low, and that of an oxide of Al and Ti 1.5 eV too high. So a change in the barrier for electrons between insulators was no better than predicting none.", "caveats": ["By our own rule, a cell is partly crystallised if its cations' strongest Bragg peak is over half a perfect crystal's. Glassy ones have 0.15 to 0.4 of it, and some lie between.", "The hybrid's gaps of these glasses can miss those of real films by about 2 eV either way. Silica's is 9.9 eV against a measured 8.9 (Afanas'ev and Stesmans, 2000), and MgO's barriers on GaN are 2.3 eV for holes and 0.1 for electrons, against a measured 1.2 and 2.8 (Supardan and colleagues, 2019)."], "against_photoemission": "This very pair wasn't compared. In the check's Al₂O₃ on GaN, the insulator's conduction edge over the channel's valence edge is 0.13 eV above the median of 3 series of measurements (whose values span 0.8 eV), and the barrier for holes is within 0.1 eV of the median of 2 series of measurements (whose values span 0.8 eV). This design may miss by another amount.", "quench_ps": 13.8, "partly_crystallised": false, "strongest_bragg_peak_of_the_cations": 0.229, "barriers_ev": {"electrons": 2.46, "holes": 0.988}, "r2scan_gap_at_one_k_point_ev": 1.211, "largest_force_left_ev_angstrom": 0.102, "structure_from_learned_potential": {"lattice_angstrom": [[9.567, 5.524, 0.0], [-9.567, 5.524, 0.0], [0.0, 0.0, 45.159]], "sites_fractional": [["Ga", 0.9962, 0.4942, 0.6212], ["Ga", 0.1647, 0.829, 0.6191], ["Ga", 0.9947, 0.9902, 0.6209], ["Ga", 0.1695, 0.332, 0.6174], ["Ga", 0.3252, 0.662, 0.6218], ["Ga", 0.3265, 0.1597, 0.6195], ["Ga", 0.4996, 0.5032, 0.6197], ["Ga", 0.6615, 0.8289, 0.6202], ["Ga", 0.4946, 0.996, 0.623], ["Ga", 0.6628, 0.3398, 0.6275], ["Ga", 0.8325, 0.6625, 0.6226], ["Ga", 0.835, 0.1659, 0.6213], ["N", 0.1615, 0.6612, 0.6067], ["N", 0.3319, 0.9965, 0.6062], ["N", 0.1597, 0.1587, 0.6061], ["N", 0.3337, 0.5026, 0.6056], ["N", 0.494, 0.8301, 0.6077], ["N", 0.4955, 0.3305, 0.6086], ["N", 0.6703, 0.6674, 0.6066], ["N", 0.8297, 0.9967, 0.607], ["N", 0.6643, 0.1687, 0.6112], ["N", 0.8291, 0.4943, 0.6081], ["N", 0.9979, 0.8277, 0.6063], ["N", 0.9991, 0.3304, 0.6061], ["Ga", 0.1661, 0.6655, 0.5636], ["Ga", 0.3336, 0.9994, 0.5634], ["Ga", 0.1655, 0.1649, 0.5631], ["Ga", 0.3341, 0.5014, 0.563], ["Ga", 0.499, 0.8331, 0.5642], ["Ga", 0.5007, 0.3331, 0.5646], ["Ga", 0.6681, 0.6673, 0.5637], ["Ga", 0.833, 0.9998, 0.5638], ["Ga", 0.6661, 0.1679, 0.5656], ["Ga", 0.8322, 0.4988, 0.5648], ["Ga", 0.9992, 0.8322, 0.5635], ["Ga", 0.9993, 0.3331, 0.5633], ["N", 0.0, 0.5, 0.5496], ["N", 0.1667, 0.8333, 0.5496], ["N", 0.0, 0.0, 0.5496], ["N", 0.1667, 0.3333, 0.5496], ["N", 0.3333, 0.6667, 0.5496], ["N", 0.3333, 0.1667, 0.5496], ["N", 0.5, 0.5, 0.5496], ["N", 0.6667, 0.8333, 0.5496], ["N", 0.5, 0.0, 0.5496], ["N", 0.6667, 0.3333, 0.5496], ["N", 0.8333, 0.6667, 0.5496], ["N", 0.8333, 0.1667, 0.5496], ["Ga", 0.0, 0.5, 0.5063], ["Ga", 0.1667, 0.8333, 0.5063], ["Ga", 0.0, 0.0, 0.5063], ["Ga", 0.1667, 0.3333, 0.5063], ["Ga", 0.3333, 0.6667, 0.5063], ["Ga", 0.3333, 0.1667, 0.5063], ["Ga", 0.5, 0.5, 0.5063], ["Ga", 0.6667, 0.8333, 0.5063], ["Ga", 0.5, 0.0, 0.5063], ["Ga", 0.6667, 0.3333, 0.5063], ["Ga", 0.8333, 0.6667, 0.5063], ["Ga", 0.8333, 0.1667, 0.5063], ["N", 0.1667, 0.6667, 0.4921], ["N", 0.3333, 1.0, 0.4921], ["N", 0.1667, 0.1667, 0.4921], ["N", 0.3333, 0.5, 0.4921], ["N", 0.5, 0.8333, 0.4921], ["N", 0.5, 0.3333, 0.4921], ["N", 0.6667, 0.6667, 0.4921], ["N", 0.8333, 1.0, 0.4921], ["N", 0.6667, 0.1667, 0.4921], ["N", 0.8333, 0.5, 0.4921], ["N", 0.0, 0.8333, 0.4921], ["N", 1.0, 0.3333, 0.4921], ["Ga", 0.1667, 0.6667, 0.4488], ["Ga", 0.3333, 1.0, 0.4488], ["Ga", 0.1667, 0.1667, 0.4488], ["Ga", 0.3333, 0.5, 0.4488], ["Ga", 0.5, 0.8333, 0.4488], ["Ga", 0.5, 0.3333, 0.4488], ["Ga", 0.6667, 0.6667, 0.4488], ["Ga", 0.8333, 1.0, 0.4488], ["Ga", 0.6667, 0.1667, 0.4488], ["Ga", 0.8333, 0.5, 0.4488], ["Ga", 0.0, 0.8333, 0.4488], ["Ga", 1.0, 0.3333, 0.4488], ["N", 0.0, 0.5, 0.4346], ["N", 0.1667, 0.8333, 0.4346], ["N", 0.0, 0.0, 0.4346], ["N", 0.1667, 0.3333, 0.4346], ["N", 0.3333, 0.6667, 0.4346], ["N", 0.3333, 0.1667, 0.4346], ["N", 0.5, 0.5, 0.4346], ["N", 0.6667, 0.8333, 0.4346], ["N", 0.5, 0.0, 0.4346], ["N", 0.6667, 0.3333, 0.4346], ["N", 0.8333, 0.6667, 0.4346], ["N", 0.8333, 0.1667, 0.4346], ["Ga", 0.0, 0.5, 0.3913], ["Ga", 0.1667, 0.8333, 0.3913], ["Ga", 0.0, 0.0, 0.3913], ["Ga", 0.1667, 0.3333, 0.3913], ["Ga", 0.3333, 0.6667, 0.3913], ["Ga", 0.3333, 0.1667, 0.3913], ["Ga", 0.5, 0.5, 0.3913], ["Ga", 0.6667, 0.8333, 0.3913], ["Ga", 0.5, 0.0, 0.3913], ["Ga", 0.6667, 0.3333, 0.3913], ["Ga", 0.8333, 0.6667, 0.3913], ["Ga", 0.8333, 0.1667, 0.3913], ["N", 0.1667, 0.6667, 0.3771], ["N", 0.3333, 1.0, 0.3771], ["N", 0.1667, 0.1667, 0.3771], ["N", 0.3333, 0.5, 0.3771], ["N", 0.5, 0.8333, 0.3771], ["N", 0.5, 0.3333, 0.3771], ["N", 0.6667, 0.6667, 0.3771], ["N", 0.8333, 1.0, 0.3771], ["N", 0.6667, 0.1667, 0.3771], ["N", 0.8333, 0.5, 0.3771], ["N", 0.0, 0.8333, 0.3771], ["N", 1.0, 0.3333, 0.3771], ["H", 0.3333, 1.0, 0.3545], ["H", 0.1667, 0.1667, 0.3545], ["H", 0.3333, 0.5, 0.3545], ["H", 0.5, 0.8333, 0.3545], ["H", 0.6667, 0.6667, 0.3545], ["H", 0.6667, 0.1667, 0.3545], ["H", 0.8333, 0.5, 0.3545], ["H", 0.0, 0.8333, 0.3545], ["H", 1.0, 0.3333, 0.3545], ["Ga", 0.9996, 0.4986, 0.0002], ["Ga", 0.1687, 0.8355, 0.0004], ["Ga", 0.9982, 0.9964, 0.0008], ["Ga", 0.1702, 0.3393, 0.0025], ["Ga", 0.3405, 0.6774, 0.0034], ["Ga", 0.3351, 0.1671, 0.0005], ["Ga", 0.5032, 0.4987, 1.0], ["Ga", 0.6714, 0.8419, 0.9991], ["Ga", 0.5025, 0.0054, 0.0002], ["Ga", 0.6678, 0.3322, 0.0013], ["Ga", 0.8371, 0.6659, 0.0011], ["Ga", 0.8412, 0.1697, 0.0005], ["N", 0.1662, 0.6665, 0.0135], ["N", 0.3348, 0.9996, 0.0151], ["N", 0.1656, 0.1676, 0.0133], ["N", 0.34, 0.506, 0.0149], ["N", 0.5075, 0.8422, 0.0152], ["N", 0.502, 0.3345, 0.0147], ["N", 0.6694, 0.6708, 0.012], ["N", 0.8361, 0.0026, 0.015], ["N", 0.6724, 0.1674, 0.0139], ["N", 0.8345, 0.499, 0.0151], ["N", 0.0018, 0.833, 0.015], ["N", 0.0022, 0.3361, 0.0154], ["Ga", 0.1659, 0.6665, 0.0576], ["Ga", 0.3337, 0.9998, 0.0578], ["Ga", 0.1665, 0.1663, 0.0574], ["Ga", 0.3347, 0.5008, 0.058], ["Ga", 0.502, 0.8355, 0.058], ["Ga", 0.5002, 0.3335, 0.0578], ["Ga", 0.6668, 0.6675, 0.0568], ["Ga", 0.8336, 0.0004, 0.0578], ["Ga", 0.6674, 0.1664, 0.0575], ["Ga", 0.8336, 0.4998, 0.058], ["Ga", 0.0005, 0.8334, 0.0579], ["Ga", 0.9999, 0.3336, 0.0582], ["N", 0.0, 0.5, 0.0717], ["N", 0.1667, 0.8333, 0.0717], ["N", 0.0, 0.0, 0.0717], ["N", 0.1667, 0.3333, 0.0717], ["N", 0.3333, 0.6667, 0.0717], ["N", 0.3333, 0.1667, 0.0717], ["N", 0.5, 0.5, 0.0717], ["N", 0.6667, 0.8333, 0.0717], ["N", 0.5, 0.0, 0.0717], ["N", 0.6667, 0.3333, 0.0717], ["N", 0.8333, 0.6667, 0.0717], ["N", 0.8333, 0.1667, 0.0717], ["Ga", 0.0, 0.5, 0.115], ["Ga", 0.1667, 0.8333, 0.115], ["Ga", 0.0, 0.0, 0.115], ["Ga", 0.1667, 0.3333, 0.115], ["Ga", 0.3333, 0.6667, 0.115], ["Ga", 0.3333, 0.1667, 0.115], ["Ga", 0.5, 0.5, 0.115], ["Ga", 0.6667, 0.8333, 0.115], ["Ga", 0.5, 0.0, 0.115], ["Ga", 0.6667, 0.3333, 0.115], ["Ga", 0.8333, 0.6667, 0.115], ["Ga", 0.8333, 0.1667, 0.115], ["N", 0.1667, 0.6667, 0.1292], ["N", 0.3333, 1.0, 0.1292], ["N", 0.1667, 0.1667, 0.1292], ["N", 0.3333, 0.5, 0.1292], ["N", 0.5, 0.8333, 0.1292], ["N", 0.5, 0.3333, 0.1292], ["N", 0.6667, 0.6667, 0.1292], ["N", 0.8333, 1.0, 0.1292], ["N", 0.6667, 0.1667, 0.1292], ["N", 0.8333, 0.5, 0.1292], ["N", 0.0, 0.8333, 0.1292], ["N", 1.0, 0.3333, 0.1292], ["Ga", 0.1667, 0.6667, 0.1725], ["Ga", 0.3333, 1.0, 0.1725], ["Ga", 0.1667, 0.1667, 0.1725], ["Ga", 0.3333, 0.5, 0.1725], ["Ga", 0.5, 0.8333, 0.1725], ["Ga", 0.5, 0.3333, 0.1725], ["Ga", 0.6667, 0.6667, 0.1725], ["Ga", 0.8333, 1.0, 0.1725], ["Ga", 0.6667, 0.1667, 0.1725], ["Ga", 0.8333, 0.5, 0.1725], ["Ga", 0.0, 0.8333, 0.1725], ["Ga", 1.0, 0.3333, 0.1725], ["N", 0.0, 0.5, 0.1867], ["N", 0.1667, 0.8333, 0.1867], ["N", 0.0, 0.0, 0.1867], ["N", 0.1667, 0.3333, 0.1867], ["N", 0.3333, 0.6667, 0.1867], ["N", 0.3333, 0.1667, 0.1867], ["N", 0.5, 0.5, 0.1867], ["N", 0.6667, 0.8333, 0.1867], ["N", 0.5, 0.0, 0.1867], ["N", 0.6667, 0.3333, 0.1867], ["N", 0.8333, 0.6667, 0.1867], ["N", 0.8333, 0.1667, 0.1867], ["Ga", 0.0, 0.5, 0.23], ["Ga", 0.1667, 0.8333, 0.23], ["Ga", 0.0, 0.0, 0.23], ["Ga", 0.1667, 0.3333, 0.23], ["Ga", 0.3333, 0.6667, 0.23], ["Ga", 0.3333, 0.1667, 0.23], ["Ga", 0.5, 0.5, 0.23], ["Ga", 0.6667, 0.8333, 0.23], ["Ga", 0.5, 0.0, 0.23], ["Ga", 0.6667, 0.3333, 0.23], ["Ga", 0.8333, 0.6667, 0.23], ["Ga", 0.8333, 0.1667, 0.23], ["N", 0.1667, 0.6667, 0.2442], ["N", 0.3333, 1.0, 0.2442], ["N", 0.1667, 0.1667, 0.2442], ["N", 0.3333, 0.5, 0.2442], ["N", 0.5, 0.8333, 0.2442], ["N", 0.5, 0.3333, 0.2442], ["N", 0.6667, 0.6667, 0.2442], ["N", 0.8333, 1.0, 0.2442], ["N", 0.6667, 0.1667, 0.2442], ["N", 0.8333, 0.5, 0.2442], ["N", 0.0, 0.8333, 0.2442], ["N", 1.0, 0.3333, 0.2442], ["H", 0.3333, 1.0, 0.2668], ["H", 0.1667, 0.1667, 0.2668], ["H", 0.3333, 0.5, 0.2668], ["H", 0.5, 0.8333, 0.2668], ["H", 0.6667, 0.6667, 0.2668], ["H", 0.6667, 0.1667, 0.2668], ["H", 0.8333, 0.5, 0.2668], ["H", 0.0, 0.8333, 0.2668], ["H", 1.0, 0.3333, 0.2668], ["O", 0.2139, 0.3495, 0.7529], ["Al", 0.4168, 0.1838, 0.7317], ["O", 0.3607, 0.5395, 0.9135], ["O", 0.8172, 0.4128, 0.7241], ["O", 0.5455, 0.9117, 0.7602], ["O", 0.399, 0.0673, 0.9122], ["Al", 0.8408, 0.2136, 0.8127], ["Al", 0.9957, 0.9523, 0.892], ["Al", 0.1483, 0.6136, 0.6876], ["O", 0.1257, 0.9445, 0.7052], ["Al", 0.2941, 0.8241, 0.8091], ["Al", 0.5055, 0.672, 0.8863], ["Ga", 0.9822, 0.8121, 0.9409], ["O", 0.862, 0.6584, 0.6629], ["O", 0.3447, 0.1562, 0.9614], ["Al", 0.9808, 0.2065, 0.8802], ["Al", 0.827, 0.478, 0.9436], ["Al", 0.2675, 0.009, 0.939], ["O", 0.1403, 0.2664, 0.8609], ["Al", 0.4735, 0.4118, 0.799], ["Al", 0.9502, 0.1097, 0.7288], ["Al", 0.3884, 0.4953, 0.7451], ["Al", 0.0061, 0.8047, 0.6803], ["O", 0.6822, 0.1099, 0.7114], ["O", 0.5825, 0.2544, 0.7458], ["Ga", 0.477, 0.6814, 0.6806], ["Al", 0.3415, 0.5367, 0.9507], ["O", 0.3115, 0.6601, 0.6633], ["O", 0.5504, 0.0396, 0.8601], ["O", 0.8713, 0.3991, 0.82], ["O", 0.7518, 0.5815, 0.8495], ["O", 0.8484, 0.196, 0.8584], ["O", 0.2586, 0.8003, 0.7705], ["O", 0.2398, 0.7234, 0.7192], ["Ga", 0.0468, 0.4696, 0.8025], ["O", 0.9169, 0.2406, 0.7383], ["O", 0.3782, 0.6279, 0.7629], ["Al", 0.2052, 0.1777, 0.8377], ["O", 0.2787, 0.1167, 0.6595], ["Al", 0.483, 0.4378, 0.9206], ["O", 0.4705, 0.4886, 0.959], ["O", 0.4462, 0.028, 0.8063], ["O", 0.1568, 0.8224, 0.828], ["O", 0.0143, 0.7964, 0.7575], ["Al", 0.7682, 0.604, 0.8891], ["Al", 0.3742, 0.6135, 0.823], ["O", 0.3641, 0.5539, 0.861], ["Ga", 0.6782, 0.4488, 0.7483], ["Al", 0.7481, 0.2411, 0.7382], ["O", 0.6551, 0.846, 0.6615], ["Ga", 0.0491, 0.8965, 0.8234], ["O", 0.9182, 0.054, 0.9052], ["Al", 0.8187, 0.5138, 0.6922], ["O", 0.7347, 0.1988, 0.7786], ["O", 0.7038, 0.1796, 0.9145], ["Ga", 0.696, 0.6998, 0.8304], ["O", 0.6822, 0.8981, 0.9585], ["O", 0.5605, 0.3275, 0.8121], ["O", 0.1213, 0.9746, 0.9179], ["O", 0.1607, 0.8246, 0.6608], ["O", 0.6933, 0.5449, 0.7126], ["Al", 0.4, 0.2045, 0.8913], ["Al", 0.5924, 0.036, 0.7878], ["O", 0.1295, 0.0699, 0.8062], ["O", 0.3547, 0.1656, 0.8538], ["O", 0.9039, 0.1786, 0.96], ["O", 0.0673, 0.1873, 0.6996], ["O", 0.4923, 0.4312, 0.7606], ["Al", 0.498, 0.1604, 0.8347], ["O", 0.1895, 0.3387, 0.6578], ["O", 0.0492, 0.5302, 0.7632], ["O", 0.8138, 0.958, 0.7128], ["Al", 0.543, 0.4624, 0.6899], ["Ga", 0.6562, 0.8583, 0.7375], ["O", 0.9695, 0.4606, 0.9585], ["Ga", 0.233, 0.2284, 0.6824], ["O", 0.7055, 0.0257, 0.8157], ["Al", 0.8254, 0.9799, 0.6741], ["O", 0.68, 0.3313, 0.9609], ["Al", 0.84, 0.7311, 0.7733], ["O", 0.1795, 0.3994, 0.9629], ["Al", 0.5879, 0.9172, 0.8437], ["Al", 0.1126, 0.9723, 0.7434], ["O", 0.4495, 0.9844, 0.6631], ["Al", 0.2508, 0.4093, 0.8855], ["Al", 0.1758, 0.2004, 0.7774], ["O", 0.638, 0.7907, 0.857], ["O", 0.883, 0.7786, 0.9033], ["Al", 0.7325, 0.4309, 0.8276], ["O", 0.438, 0.7985, 0.8237], ["O", 0.6627, 0.3913, 0.6671], ["O", 0.718, 0.7656, 0.7584], ["O", 0.1232, 0.4554, 0.7052], ["O", 0.1589, 0.8485, 0.9595], ["O", 0.513, 0.5446, 0.6591], ["O", 0.5196, 0.82, 0.9037], ["Al", 0.6984, 0.1848, 0.8762], ["O", 0.4561, 0.5529, 0.7097], ["O", 0.2704, 0.1229, 0.7547], ["Al", 0.3737, 0.7695, 0.7472], ["O", 0.0714, 0.3487, 0.9061], ["O", 0.0032, 0.6556, 0.7043], ["O", 0.6022, 0.5857, 0.8993], ["O", 0.7688, 0.5513, 0.7819], ["O", 0.0555, 0.0008, 0.8572], ["O", 0.8351, 0.5138, 0.9071], ["Al", 0.2877, 0.9812, 0.6801], ["Al", 0.568, 0.1865, 0.9337], ["O", 0.8804, 0.159, 0.6614], ["O", 0.3781, 0.7015, 0.9626], ["Ga", 0.0825, 0.4029, 0.7438], ["O", 0.0113, 0.4715, 0.6616], ["O", 0.0147, 0.2858, 0.7997], ["O", 0.2095, 0.5974, 0.8173], ["O", 0.0222, 0.058, 0.756], ["O", 0.3937, 0.0308, 0.7128], ["O", 0.8635, 0.801, 0.8103], ["O", 0.5477, 0.3228, 0.9142], ["O", 0.9517, 0.9348, 0.6611], ["O", 0.2962, 0.3136, 0.8084], ["O", 0.5061, 0.8224, 0.71], ["Ga", 0.5129, 0.8674, 0.9404], ["Al", 0.85, 0.0146, 0.9423], ["O", 0.8614, 0.6432, 0.9608], ["Al", 0.5245, 0.9933, 0.6986], ["O", 0.6527, 0.294, 0.8567], ["Al", 0.0208, 0.3446, 0.943], ["Al", 0.1, 0.6961, 0.745], ["O", 0.5211, 0.5814, 0.814], ["O", 0.5016, 0.0137, 0.9587], ["Al", 0.0368, 0.3201, 0.6776], ["O", 0.4, 0.2942, 0.7035], ["O", 0.9413, 0.9408, 0.9615], ["O", 0.3263, 0.3097, 0.9013]]}, "structure_after_r2scan": {"lattice_angstrom": [[9.567, 5.524, 0.0], [-9.567, 5.524, 0.0], [0.0, 0.0, 45.159]], "sites_fractional": [["Ga", 0.996, 0.4934, 0.6211], ["Ga", 0.1638, 0.8287, 0.619], ["Ga", 0.9935, 0.9895, 0.6211], ["Ga", 0.1685, 0.3314, 0.6177], ["Ga", 0.3242, 0.6614, 0.622], ["Ga", 0.3256, 0.1591, 0.6196], ["Ga", 0.4988, 0.5026, 0.6199], ["Ga", 0.6608, 0.8285, 0.6203], ["Ga", 0.4939, 0.9955, 0.6231], ["Ga", 0.6626, 0.3395, 0.6274], ["Ga", 0.832, 0.6621, 0.6226], ["Ga", 0.8344, 0.1653, 0.6213], ["N", 0.1611, 0.6611, 0.6066], ["N", 0.3314, 0.9962, 0.6062], ["N", 0.159, 0.1584, 0.6062], ["N", 0.3328, 0.5018, 0.6057], ["N", 0.4932, 0.8294, 0.6076], ["N", 0.4948, 0.3302, 0.6086], ["N", 0.6695, 0.6668, 0.6067], ["N", 0.8291, 0.9962, 0.6068], ["N", 0.6639, 0.1681, 0.611], ["N", 0.8291, 0.4943, 0.608], ["N", 0.9971, 0.8275, 0.6062], ["N", 0.9986, 0.3295, 0.6061], ["Ga", 0.1661, 0.6655, 0.5637], ["Ga", 0.3335, 0.9994, 0.5635], ["Ga", 0.1653, 0.1649, 0.5633], ["Ga", 0.3339, 0.5013, 0.5633], ["Ga", 0.4988, 0.833, 0.5644], ["Ga", 0.5005, 0.3331, 0.5647], ["Ga", 0.6682, 0.6673, 0.5638], ["Ga", 0.8331, 0.9998, 0.5639], ["Ga", 0.6661, 0.1678, 0.5658], ["Ga", 0.8323, 0.499, 0.5648], ["Ga", 0.9991, 0.8322, 0.5637], ["Ga", 0.9994, 0.333, 0.5634], ["N", 0.0, 0.5, 0.5496], ["N", 0.1667, 0.8333, 0.5496], ["N", 0.0, 0.0, 0.5496], ["N", 0.1667, 0.3333, 0.5496], ["N", 0.3333, 0.6667, 0.5496], ["N", 0.3333, 0.1667, 0.5496], ["N", 0.5, 0.5, 0.5496], ["N", 0.6667, 0.8333, 0.5496], ["N", 0.5, 0.0, 0.5496], ["N", 0.6667, 0.3333, 0.5496], ["N", 0.8333, 0.6667, 0.5496], ["N", 0.8333, 0.1667, 0.5496], ["Ga", 0.0, 0.5, 0.5063], ["Ga", 0.1667, 0.8333, 0.5063], ["Ga", 0.0, 0.0, 0.5063], ["Ga", 0.1667, 0.3333, 0.5063], ["Ga", 0.3333, 0.6667, 0.5063], ["Ga", 0.3333, 0.1667, 0.5063], ["Ga", 0.5, 0.5, 0.5063], ["Ga", 0.6667, 0.8333, 0.5063], ["Ga", 0.5, 0.0, 0.5063], ["Ga", 0.6667, 0.3333, 0.5063], ["Ga", 0.8333, 0.6667, 0.5063], ["Ga", 0.8333, 0.1667, 0.5063], ["N", 0.1667, 0.6667, 0.4921], ["N", 0.3333, 1.0, 0.4921], ["N", 0.1667, 0.1667, 0.4921], ["N", 0.3333, 0.5, 0.4921], ["N", 0.5, 0.8333, 0.4921], ["N", 0.5, 0.3333, 0.4921], ["N", 0.6667, 0.6667, 0.4921], ["N", 0.8333, 1.0, 0.4921], ["N", 0.6667, 0.1667, 0.4921], ["N", 0.8333, 0.5, 0.4921], ["N", 0.0, 0.8333, 0.4921], ["N", 1.0, 0.3333, 0.4921], ["Ga", 0.1667, 0.6667, 0.4488], ["Ga", 0.3333, 1.0, 0.4488], ["Ga", 0.1667, 0.1667, 0.4488], ["Ga", 0.3333, 0.5, 0.4488], ["Ga", 0.5, 0.8333, 0.4488], ["Ga", 0.5, 0.3333, 0.4488], ["Ga", 0.6667, 0.6667, 0.4488], ["Ga", 0.8333, 1.0, 0.4488], ["Ga", 0.6667, 0.1667, 0.4488], ["Ga", 0.8333, 0.5, 0.4488], ["Ga", 0.0, 0.8333, 0.4488], ["Ga", 1.0, 0.3333, 0.4488], ["N", 0.0, 0.5, 0.4346], ["N", 0.1667, 0.8333, 0.4346], ["N", 0.0, 0.0, 0.4346], ["N", 0.1667, 0.3333, 0.4346], ["N", 0.3333, 0.6667, 0.4346], ["N", 0.3333, 0.1667, 0.4346], ["N", 0.5, 0.5, 0.4346], ["N", 0.6667, 0.8333, 0.4346], ["N", 0.5, 0.0, 0.4346], ["N", 0.6667, 0.3333, 0.4346], ["N", 0.8333, 0.6667, 0.4346], ["N", 0.8333, 0.1667, 0.4346], ["Ga", 0.0, 0.5, 0.3913], ["Ga", 0.1667, 0.8333, 0.3913], ["Ga", 0.0, 0.0, 0.3913], ["Ga", 0.1667, 0.3333, 0.3913], ["Ga", 0.3333, 0.6667, 0.3913], ["Ga", 0.3333, 0.1667, 0.3913], ["Ga", 0.5, 0.5, 0.3913], ["Ga", 0.6667, 0.8333, 0.3913], ["Ga", 0.5, 0.0, 0.3913], ["Ga", 0.6667, 0.3333, 0.3913], ["Ga", 0.8333, 0.6667, 0.3913], ["Ga", 0.8333, 0.1667, 0.3913], ["N", 0.1667, 0.6667, 0.3771], ["N", 0.3333, 1.0, 0.3771], ["N", 0.1667, 0.1667, 0.3771], ["N", 0.3333, 0.5, 0.3771], ["N", 0.5, 0.8333, 0.3771], ["N", 0.5, 0.3333, 0.3771], ["N", 0.6667, 0.6667, 0.3771], ["N", 0.8333, 1.0, 0.3771], ["N", 0.6667, 0.1667, 0.3771], ["N", 0.8333, 0.5, 0.3771], ["N", 0.0, 0.8333, 0.3771], ["N", 1.0, 0.3333, 0.3771], ["H", 0.3333, 1.0, 0.3545], ["H", 0.1667, 0.1667, 0.3545], ["H", 0.3333, 0.5, 0.3545], ["H", 0.5, 0.8333, 0.3545], ["H", 0.6667, 0.6667, 0.3545], ["H", 0.6667, 0.1667, 0.3545], ["H", 0.8333, 0.5, 0.3545], ["H", 0.0, 0.8333, 0.3545], ["H", 1.0, 0.3333, 0.3545], ["Ga", 0.0005, 0.5, 0.9997], ["Ga", 0.1701, 0.8378, 0.9999], ["Ga", 0.9989, 0.9976, 0.0003], ["Ga", 0.1709, 0.3407, 0.002], ["Ga", 0.3415, 0.6789, 0.0029], ["Ga", 0.3358, 0.1684, 1.0], ["Ga", 0.504, 0.5001, 0.9995], ["Ga", 0.6723, 0.8434, 0.9987], ["Ga", 0.5039, 0.0071, 0.9998], ["Ga", 0.6692, 0.334, 0.001], ["Ga", 0.8385, 0.6678, 0.0006], ["Ga", 0.8422, 0.171, 0.0001], ["N", 0.1672, 0.6683, 0.0133], ["N", 0.3363, 0.0014, 0.0149], ["N", 0.1664, 0.1691, 0.0131], ["N", 0.3408, 0.5073, 0.0148], ["N", 0.5086, 0.8436, 0.015], ["N", 0.5031, 0.3358, 0.0145], ["N", 0.6705, 0.6722, 0.0119], ["N", 0.837, 0.0039, 0.0148], ["N", 0.6737, 0.1692, 0.0138], ["N", 0.836, 0.5009, 0.0149], ["N", 0.003, 0.8347, 0.0149], ["N", 0.0032, 0.3377, 0.0152], ["Ga", 0.1658, 0.6667, 0.0573], ["Ga", 0.3338, 0.9999, 0.0575], ["Ga", 0.1664, 0.1664, 0.0571], ["Ga", 0.3347, 0.5009, 0.0578], ["Ga", 0.5022, 0.8358, 0.0578], ["Ga", 0.5003, 0.3336, 0.0575], ["Ga", 0.6671, 0.6678, 0.0566], ["Ga", 0.8336, 0.0005, 0.0576], ["Ga", 0.6676, 0.1665, 0.0573], ["Ga", 0.8337, 0.4999, 0.0577], ["Ga", 0.0005, 0.8335, 0.0577], ["Ga", 0.9998, 0.3337, 0.0579], ["N", 0.0, 0.5, 0.0717], ["N", 0.1667, 0.8333, 0.0717], ["N", 0.0, 0.0, 0.0717], ["N", 0.1667, 0.3333, 0.0717], ["N", 0.3333, 0.6667, 0.0717], ["N", 0.3333, 0.1667, 0.0717], ["N", 0.5, 0.5, 0.0717], ["N", 0.6667, 0.8333, 0.0717], ["N", 0.5, 0.0, 0.0717], ["N", 0.6667, 0.3333, 0.0717], ["N", 0.8333, 0.6667, 0.0717], ["N", 0.8333, 0.1667, 0.0717], ["Ga", 0.0, 0.5, 0.115], ["Ga", 0.1667, 0.8333, 0.115], ["Ga", 0.0, 0.0, 0.115], ["Ga", 0.1667, 0.3333, 0.115], ["Ga", 0.3333, 0.6667, 0.115], ["Ga", 0.3333, 0.1667, 0.115], ["Ga", 0.5, 0.5, 0.115], ["Ga", 0.6667, 0.8333, 0.115], ["Ga", 0.5, 0.0, 0.115], ["Ga", 0.6667, 0.3333, 0.115], ["Ga", 0.8333, 0.6667, 0.115], ["Ga", 0.8333, 0.1667, 0.115], ["N", 0.1667, 0.6667, 0.1292], ["N", 0.3333, 1.0, 0.1292], ["N", 0.1667, 0.1667, 0.1292], ["N", 0.3333, 0.5, 0.1292], ["N", 0.5, 0.8333, 0.1292], ["N", 0.5, 0.3333, 0.1292], ["N", 0.6667, 0.6667, 0.1292], ["N", 0.8333, 1.0, 0.1292], ["N", 0.6667, 0.1667, 0.1292], ["N", 0.8333, 0.5, 0.1292], ["N", 0.0, 0.8333, 0.1292], ["N", 1.0, 0.3333, 0.1292], ["Ga", 0.1667, 0.6667, 0.1725], ["Ga", 0.3333, 1.0, 0.1725], ["Ga", 0.1667, 0.1667, 0.1725], ["Ga", 0.3333, 0.5, 0.1725], ["Ga", 0.5, 0.8333, 0.1725], ["Ga", 0.5, 0.3333, 0.1725], ["Ga", 0.6667, 0.6667, 0.1725], ["Ga", 0.8333, 1.0, 0.1725], ["Ga", 0.6667, 0.1667, 0.1725], ["Ga", 0.8333, 0.5, 0.1725], ["Ga", 0.0, 0.8333, 0.1725], ["Ga", 1.0, 0.3333, 0.1725], ["N", 0.0, 0.5, 0.1867], ["N", 0.1667, 0.8333, 0.1867], ["N", 0.0, 0.0, 0.1867], ["N", 0.1667, 0.3333, 0.1867], ["N", 0.3333, 0.6667, 0.1867], ["N", 0.3333, 0.1667, 0.1867], ["N", 0.5, 0.5, 0.1867], ["N", 0.6667, 0.8333, 0.1867], ["N", 0.5, 0.0, 0.1867], ["N", 0.6667, 0.3333, 0.1867], ["N", 0.8333, 0.6667, 0.1867], ["N", 0.8333, 0.1667, 0.1867], ["Ga", 0.0, 0.5, 0.23], ["Ga", 0.1667, 0.8333, 0.23], ["Ga", 0.0, 0.0, 0.23], ["Ga", 0.1667, 0.3333, 0.23], ["Ga", 0.3333, 0.6667, 0.23], ["Ga", 0.3333, 0.1667, 0.23], ["Ga", 0.5, 0.5, 0.23], ["Ga", 0.6667, 0.8333, 0.23], ["Ga", 0.5, 0.0, 0.23], ["Ga", 0.6667, 0.3333, 0.23], ["Ga", 0.8333, 0.6667, 0.23], ["Ga", 0.8333, 0.1667, 0.23], ["N", 0.1667, 0.6667, 0.2442], ["N", 0.3333, 1.0, 0.2442], ["N", 0.1667, 0.1667, 0.2442], ["N", 0.3333, 0.5, 0.2442], ["N", 0.5, 0.8333, 0.2442], ["N", 0.5, 0.3333, 0.2442], ["N", 0.6667, 0.6667, 0.2442], ["N", 0.8333, 1.0, 0.2442], ["N", 0.6667, 0.1667, 0.2442], ["N", 0.8333, 0.5, 0.2442], ["N", 0.0, 0.8333, 0.2442], ["N", 1.0, 0.3333, 0.2442], ["H", 0.3333, 1.0, 0.2668], ["H", 0.1667, 0.1667, 0.2668], ["H", 0.3333, 0.5, 0.2668], ["H", 0.5, 0.8333, 0.2668], ["H", 0.6667, 0.6667, 0.2668], ["H", 0.6667, 0.1667, 0.2668], ["H", 0.8333, 0.5, 0.2668], ["H", 0.0, 0.8333, 0.2668], ["H", 1.0, 0.3333, 0.2668], ["O", 0.2106, 0.3476, 0.7529], ["Al", 0.4144, 0.1816, 0.7316], ["O", 0.3616, 0.5405, 0.9132], ["O", 0.8139, 0.4125, 0.724], ["O", 0.5428, 0.9122, 0.76], ["O", 0.4023, 0.0718, 0.912], ["Al", 0.8382, 0.2153, 0.812], ["Al", 0.9955, 0.9538, 0.8915], ["Al", 0.1439, 0.6099, 0.6881], ["O", 0.1229, 0.9429, 0.7051], ["Al", 0.2893, 0.8184, 0.8094], ["Al", 0.5056, 0.6738, 0.8858], ["Ga", 0.9839, 0.8144, 0.9401], ["O", 0.8598, 0.6578, 0.6627], ["O", 0.3433, 0.1585, 0.9609], ["Al", 0.9807, 0.2087, 0.8798], ["Al", 0.8287, 0.4812, 0.9431], ["Al", 0.2683, 0.0124, 0.9382], ["O", 0.1402, 0.2677, 0.8607], ["Al", 0.4707, 0.4113, 0.7989], ["Al", 0.9466, 0.1082, 0.7293], ["Al", 0.3842, 0.494, 0.7454], ["Al", 0.0037, 0.8021, 0.6805], ["O", 0.6788, 0.111, 0.7107], ["O", 0.5793, 0.2538, 0.7456], ["Ga", 0.4728, 0.6795, 0.681], ["Al", 0.3418, 0.5385, 0.9502], ["O", 0.3081, 0.658, 0.6633], ["O", 0.5512, 0.0391, 0.86], ["O", 0.867, 0.3999, 0.8199], ["O", 0.7499, 0.582, 0.8494], ["O", 0.8481, 0.1984, 0.8582], ["O", 0.2561, 0.8004, 0.7705], ["O", 0.2369, 0.7218, 0.7193], ["Ga", 0.0439, 0.4729, 0.803], ["O", 0.9122, 0.2384, 0.7382], ["O", 0.3768, 0.6283, 0.7628], ["Al", 0.2033, 0.1769, 0.8374], ["O", 0.2765, 0.1149, 0.6594], ["Al", 0.4835, 0.4407, 0.9203], ["O", 0.4712, 0.4913, 0.9587], ["O", 0.4433, 0.027, 0.8064], ["O", 0.1502, 0.8166, 0.8276], ["O", 0.0103, 0.7943, 0.7571], ["Al", 0.7685, 0.6061, 0.8887], ["Al", 0.3729, 0.614, 0.8227], ["O", 0.3634, 0.5556, 0.8607], ["Ga", 0.6752, 0.4482, 0.7484], ["Al", 0.7441, 0.2406, 0.7379], ["O", 0.6542, 0.8467, 0.6613], ["Ga", 0.0469, 0.8957, 0.8231], ["O", 0.919, 0.0561, 0.9049], ["Al", 0.8144, 0.5124, 0.6923], ["O", 0.7313, 0.1992, 0.7783], ["O", 0.7056, 0.1822, 0.9141], ["Ga", 0.6935, 0.6996, 0.8299], ["O", 0.6836, 0.8993, 0.9583], ["O", 0.5573, 0.3267, 0.812], ["O", 0.1223, 0.9753, 0.917], ["O", 0.1577, 0.8245, 0.6604], ["O", 0.6893, 0.5441, 0.7125], ["Al", 0.4048, 0.2092, 0.8907], ["Al", 0.5893, 0.0362, 0.7877], ["O", 0.1332, 0.0684, 0.8057], ["O", 0.3524, 0.1646, 0.8537], ["O", 0.9052, 0.1802, 0.9598], ["O", 0.0631, 0.1841, 0.6998], ["O", 0.4883, 0.4298, 0.7606], ["Al", 0.495, 0.1593, 0.8343], ["O", 0.1865, 0.3349, 0.658], ["O", 0.046, 0.5301, 0.7634], ["O", 0.8103, 0.9576, 0.713], ["Al", 0.5379, 0.4617, 0.6904], ["Ga", 0.6528, 0.8569, 0.7378], ["O", 0.9708, 0.463, 0.9581], ["Ga", 0.2286, 0.2237, 0.6829], ["O", 0.7047, 0.0266, 0.8152], ["Al", 0.8236, 0.9791, 0.6744], ["O", 0.6827, 0.334, 0.9606], ["Al", 0.837, 0.7302, 0.7734], ["O", 0.18, 0.401, 0.9626], ["Al", 0.5881, 0.918, 0.8431], ["Al", 0.1093, 0.9703, 0.7434], ["O", 0.4466, 0.9818, 0.6629], ["Al", 0.2513, 0.4104, 0.8851], ["Al", 0.1759, 0.199, 0.7771], ["O", 0.6369, 0.7913, 0.8567], ["O", 0.8818, 0.7808, 0.9031], ["Al", 0.7288, 0.4306, 0.8276], ["O", 0.4383, 0.7989, 0.8233], ["O", 0.6617, 0.3911, 0.6666], ["O", 0.7149, 0.7626, 0.7579], ["O", 0.1184, 0.4523, 0.7057], ["O", 0.1611, 0.8526, 0.9592], ["O", 0.511, 0.5443, 0.6591], ["O", 0.5192, 0.821, 0.9036], ["Al", 0.6978, 0.1855, 0.8757], ["O", 0.4499, 0.5494, 0.7097], ["O", 0.2675, 0.1212, 0.7541], ["Al", 0.3709, 0.7693, 0.7473], ["O", 0.0715, 0.3506, 0.9058], ["O", 0.0003, 0.6536, 0.7039], ["O", 0.6031, 0.5885, 0.899], ["O", 0.7648, 0.5508, 0.7822], ["O", 0.0521, 0.0015, 0.8565], ["O", 0.8373, 0.5176, 0.9068], ["Al", 0.2848, 0.9791, 0.68], ["Al", 0.5706, 0.1899, 0.9332], ["O", 0.8799, 0.1578, 0.6612], ["O", 0.3795, 0.7034, 0.9623], ["Ga", 0.0774, 0.4001, 0.7446], ["O", 0.0118, 0.4695, 0.6612], ["O", 0.0125, 0.2899, 0.7996], ["O", 0.2095, 0.6018, 0.817], ["O", 0.0196, 0.0564, 0.7562], ["O", 0.3905, 0.0285, 0.7126], ["O", 0.861, 0.8036, 0.81], ["O", 0.55, 0.3268, 0.9143], ["O", 0.9493, 0.934, 0.661], ["O", 0.2935, 0.3131, 0.8082], ["O", 0.5037, 0.8211, 0.71], ["Ga", 0.5145, 0.8702, 0.94], ["Al", 0.8514, 0.0166, 0.9419], ["O", 0.8632, 0.6459, 0.9605], ["Al", 0.5213, 0.9911, 0.6986], ["O", 0.6483, 0.2931, 0.8568], ["Al", 0.0212, 0.346, 0.9426], ["Al", 0.0986, 0.6957, 0.7454], ["O", 0.5186, 0.5811, 0.8136], ["O", 0.5052, 0.0173, 0.9585], ["Al", 0.0349, 0.3181, 0.6781], ["O", 0.3976, 0.2914, 0.7033], ["O", 0.9435, 0.9435, 0.961], ["O", 0.329, 0.3124, 0.9006]]}, "definitions": "The barrier for holes is the channel's valence edge less the insulator's, and that for electrons is the insulator's conduction edge less the channel's. By our own rule, the glass's valence edge passes over one filled level for every 20 anions, which in oxides usually puts it 0.2 to 0.7 eV under the highest, and with nitrogen can put it further. Its conduction edge passes over up to as many empty levels that are spread over fewer than ten atoms.", "run_times": ["r²SCAN and HSE06 on the channel's crystal (4 atoms): 11 s on 16 vCPUs (Intel Xeon).", "melt, quench and vibrations of the glass with PET-MAD, 6 runs (125 atoms): 2,874 to 4,564 s each on 4 vCPUs (AMD EPYC).", "r²SCAN relaxation of the glass in the DFT code, 6 runs (125 atoms): 117 to 201 s each on 16 vCPUs (AMD EPYC).", "levels of the glass in the DFT code, once with HSE06 and twice with dielectric-dependent PBE0, 6 runs (125 atoms): 174 to 413 s each on 16 vCPUs (AMD EPYC, Intel Xeon).", "melt and quench of the insulator on the channel with PET-MAD, 10 runs (302 atoms): 736 to 3,460 s each on 16 vCPUs (AMD EPYC, Intel Xeon).", "r²SCAN relaxation of the stack in the DFT code, 10 runs (392 atoms): 294 to 611 s each on 16 vCPUs (AMD EPYC, Intel Xeon)."]}